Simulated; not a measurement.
{"formula": "RbPTeSe3", "space_group": "C2/m", "property": "relaxed structure and formation energy", "method": {"name": "r²SCAN+rVV10", "program": "our DFT code"}, "notes": ["DFT took every step of the relaxation. No distortion of lower symmetry was looked for, except any that an order of spins or orbitals brings, so the crystal may be unstable against one.", "The values with spin–orbit coupling rest on a further run, with no atom moved. All the others leave it out.", "The hull is built from a list of measured and predicted phases of these elements, in the same method. Most of those were relaxed by a learned potential and then loosely by DFT, which in a few left the potential's cell as it was.", "The states at the Fermi level are averaged over about 0.1 eV.", "A label such as Se1 counts that element's sites, in the structure's order.", "Our list of phases has no other structure of this formula, so none was compared."], "caution": "Some of these results are doubtful; see the notes after them.", "structure": {"cell": {"a": 12.623, "b": 6.937, "c": 8.77, "beta": 114.37}, "sites": [["Rb", "4i", 0.1997, 0, 0.7655], ["P", "4i", 0.4835, 0, 0.3642], ["Te", "4g", 0, 0.2427, 0], ["Se", "4i", 0.3001, 0, 0.2142], ["Se", "8j", 0.0836, 0.2436, 0.3472]], "relaxed_in": "r²SCAN+rVV10", "before_relaxation": {"source": "a calculated one from the Alexandria database", "space_group": "C2/m", "cell": {"a": 13.296, "b": 7.049, "c": 9.024, "beta": 115.66}, "sites": [["Rb", "4i", 0.2062, 0, 0.7639], ["P", "4i", 0.4787, 0, 0.363], ["Te", "4g", 0, 0.2485, 0], ["Se", "4i", 0.3, 0, 0.2179], ["Se", "8j", 0.0719, 0.2441, 0.3404]]}}, "values": {"formation_energy_eV_per_atom": -0.518, "energy_above_hull_meV_per_atom": 20, "cohesive_energy_eV_per_atom": 3.02, "band_gap_eV": 0.0, "states_at_fermi_level_per_eV_per_atom": 0.3, "unenhanced_sommerfeld_coefficient_mJ_per_K2_per_mol_of_atoms": 0.71, "density_g_per_cm3": 4.57, "volume_Å3_per_atom": 29.15, "magnetic_order": "none", "formation_energy_with_spin_orbit_eV_per_atom": -0.52, "band_gap_with_spin_orbit_eV": 0.0, "states_at_fermi_level_with_spin_orbit_per_eV_per_atom": 0.31, "dimensions_of_bonding": 3, "is_polar": false, "nearest_neighbours_Å": {"P–Se": 2.14, "Te–Se": 2.78, "Rb–Se": 3.47}, "neighbours": {"Rb": "9 Se at 3.47 to 3.74 Å and 4 Te (2 at 3.92 and 2 at 4.21 Å)", "P": "3 Se (1 at 2.14 and 2 at 2.22 Å) and 1 P at 2.24 Å", "Te": "2 Se at 2.78 Å (180° apart) and 4 Rb (2 at 3.92 and 2 at 4.21 Å)", "Se1": "1 P at 2.14 Å and 3 Rb (2 at 3.47 and 1 at 3.60 Å)", "Se2": "1 P at 2.22 Å, 1 Te at 2.78 Å (P–Se–Te 96°) and 3 Rb (1 at 3.70, 1 at 3.72 and 1 at 3.74 Å)"}, "shortest_distances_of_other_pairs_Å": {"Rb–P": 4.06}, "lowest_mixture_of_other_formulas": [{"formula": "RbPSe3", "space_group": "P3_121", "share_of_atoms": 0.833, "formation_energy_eV_per_atom": -0.645, "structure_is_from": "the Materials Project"}, {"formula": "Te", "share_of_atoms": 0.167}], "energy_above_that_mixture_meV_per_atom": 20}, "repeats": [{"of": "relaxation and ground state", "report": ["VASP relaxed RbPTeSe₃ again in r²SCAN+rVV10, from our DFT code's structure but with its own starting spins, with VASP's own PAW files and energies of the elements. Our DFT code's values are in brackets.", "It has space group C2/m, with a = 12.607 Å (12.623 Å), b = 6.941 Å (6.937 Å), c = 8.736 Å (8.770 Å), β = 113.58° (114.37°), and no atom shifted by more than 0.049 Å within the cell.", "Formation energy: −0.516 eV per atom (−0.518).", "Volume: 29.19 Å³ per atom (29.15).", "Gap: 0.00 eV (0.00)."], "run_times": {"this_calculation": ["The learned potential PET-OMat, finite-difference Hessian to precondition DFT's relaxation, 2 runs (12 atoms): 7 to 8 s each on 4 vCPUs (Intel Xeon)."]}}], "notes_on_the_results": {"notes": ["Started from a learned potential's guess instead, DFT relaxes the crystal into another form, which isn't clearly lower.", "The formation energy is relative to bcc Rb, black P (measured enthalpies usually start from red P or else from white P, which lies higher), trigonal Te and trigonal Se.", "No moments survive from a start with parallel spins."], "on_the_method": {"known_error": "On compounds with a large volume per atom in our tests, it missed measured formation enthalpies by 0.06 eV per atom and volumes by 1.7% on average. Its competing phases and elements may have used any of our builds. Put on one zero, their energies agreed within 0.13 meV per atom in nine of ten, but about one magnetic run in fifty ended in another state."}}, "run_times": {"relaxation_and_ground_state": ["The learned potential PET-MAD, first guess at the structure, which DFT may not use (12 atoms): 11 s on 4 vCPUs (AMD EPYC).", "Our DFT code, r²SCAN+rVV10 single point, 2 runs (12 atoms, 30 k-points, spin-polarised): 40 to 41 s each on 4 vCPUs (Intel Xeon).", "Our DFT code, r²SCAN+rVV10 single point, 6 runs (12 atoms): from 6 s (100 k-points, light settings) to 19 s (245 k-points) on 16 vCPUs (Intel Xeon), summing to 75 s.", "Our DFT code, r²SCAN+rVV10 relaxation, 4 runs (12 atoms): from 16 s (45 k-points, 7 steps) to 53 s (120 k-points, spin-polarised, 8 steps) on 16 vCPUs (Intel Xeon), summing to 2.3 min.", "Our DFT code, r²SCAN+rVV10 single point with band energies (12 atoms, 144 k-points, bands at 216 k-points): 27 s on 16 vCPUs (Intel Xeon).", "Our DFT code, r²SCAN+rVV10 single point with density of states (12 atoms, 60 k-points, 480-point k-mesh for the density of states): 12 s on 16 vCPUs (Intel Xeon).", "Our DFT code, r²SCAN+rVV10+SOC single point with density of states (12 atoms, 60 k-points, 480-point k-mesh for the density of states): 56 s on 16 vCPUs (Intel Xeon).", "Together these used 88 vCPU-minutes."]}}